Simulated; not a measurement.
{"formula": "C5H7N3S", "space_group": "P2_1/c", "property": "Bader charges", "method": {"name": "r²SCAN+rVV10, with Bader's analysis of the density", "program": "our DFT code", "known_error": "In our tests on over 100 crystals, our DFT code's and VASP's mean charges of an element differed by 0.01 e in the median, and by about 0.3 e at most, in perchlorates, where our DFT code's match a calculation with all the electrons."}, "notes": ["Sites are numbered by element in the order of the structure's list, and are given only where an element's atoms differ by 0.05 e or more.", "A Bader charge is not an oxidation state: in a salt it's usually smaller, and in an alloy it also counts how the atoms share the space.", "Our own script averages the atoms' charges, and gives any maximum of the density on a bond between two like atoms of a non-metal or metalloid to those atoms.", "The remaining notes are on the crystal's structure and ground state.", "In a crystal of molecules, the gap in r²SCAN+rVV10 was typically 35 to 45% narrower than by G₀W₀ in our tests."], "structure": {"cell": {"a": 6.804, "b": 12.567, "c": 9.223, "beta": 128.21}, "sites": [["C", "4e", 0.0747, 0.2296, 0.2815], ["C", "4e", 0.25, 0.132, 0.9862], ["C", "4e", 0.3347, 0.5193, 0.1808], ["C", "4e", 0.3437, 0.6347, 0.138], ["C", "4e", 0.4069, 0.529, 0.6864], ["H", "4e", 0.1025, 0.5149, 0.4047], ["H", "4e", 0.1572, 0.6699, 0.0506], ["H", "4e", 0.2331, 0.0263, 0.5522], ["H", "4e", 0.2318, 0.5127, 0.2355], ["H", "4e", 0.318, 0.5362, 0.7525], ["H", "4e", 0.4206, 0.6089, 0.6469], ["H", "4e", 0.4291, 0.6443, 0.0704], ["N", "4e", 0.0553, 0.141, 0.2342], ["N", "4e", 0.0762, 0.1704, 0.8171], ["N", "4e", 0.2417, 0.0298, 0.0149], ["S", "4e", 0.4827, 0.2166, 0.155]], "relaxed_in": "r²SCAN+rVV10", "starting_structure": "a measured one from the Crystallography Open Database"}, "values": {"mean_charges_e": {"C": 0.62, "H": 0.12, "N": -1.37, "S": 0.16}, "charges_of_unlike_sites_e": {"C1": 1.7, "C2": 1.1, "C3": 0.03, "C4": -0.09, "C5": 0.37, "H1": 0.51, "H2": 0.07, "H3": 0.05, "H4": 0.04, "H5": 0.05, "H6": 0.05, "H7": 0.07, "N1": -1.39, "N2": -1.41, "N3": -1.32}, "mean_basin_volumes_Å3": {"C": 7.7, "H": 5.8, "N": 16.9, "S": 24.5}}, "ground_state": {"method": "r²SCAN+rVV10", "program": "our DFT code", "energy_above_hull_meV_per_atom": 197, "magnetic_order": "none"}, "run_times": {"this_property": ["Our DFT code, r²SCAN+rVV10 single point with Bader charges (64 atoms, 60 k-points): 33 s on 16 vCPUs (AMD EPYC)."]}}